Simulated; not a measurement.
{"formula": "CaNi2Sb2", "space_group": "P4/nmm", "property": "Bader charges", "method": {"name": "r²SCAN, with Bader's analysis of the density", "program": "our DFT code", "known_error": "In our tests on over 100 crystals, our DFT code's and VASP's mean charges of an element differed by 0.01 e in the median, and by about 0.3 e at most, in perchlorates, where our DFT code's match a calculation with all the electrons."}, "notes": ["Sites are numbered by element in the order of the structure's list, and are given only where an element's atoms differ by 0.05 e or more.", "A Bader charge is not an oxidation state: in a salt it's usually smaller, and in an alloy it also counts how the atoms share the space.", "Our own script averages the atoms' charges, and gives any maximum of the density on a bond between two like atoms of a non-metal or metalloid to those atoms.", "Electrons between the atoms, as in an electride, count as an atom's unless the density has a maximum there.", "The values leave out spin–orbit coupling."], "structure": {"origin_choice": 2, "cell": {"a": 4.408, "c": 10.141}, "sites": [["Ca", "2c", 0.25, 0.25, 0.238], ["Ni", "2a", 0.75, 0.25, 0], ["Ni", "2c", 0.25, 0.25, 0.6263], ["Sb", "2b", 0.75, 0.25, 0.5], ["Sb", "2c", 0.25, 0.25, 0.8728]], "relaxed_in": "r²SCAN", "starting_structure": "a calculated one, made by putting other elements into a structure from the Materials Project or the Crystallography Open Database and relaxing it with the learned potential PET-OMat"}, "values": {"mean_charges_e": {"Ca": 1.42, "Ni": -0.39, "Sb": -0.33}, "charges_of_unlike_sites_e": {"Ni1": -0.3, "Ni2": -0.47, "Sb1": -0.16, "Sb2": -0.49}, "mean_basin_volumes_Å3": {"Ca": 14.2, "Ni": 16.2, "Sb": 26.0}}, "ground_state": {"method": "r²SCAN", "program": "our DFT code", "energy_above_hull_meV_per_atom": 13, "magnetic_order": "none"}, "run_times": {"this_property": ["Our DFT code, r²SCAN single point with Bader charges (10 atoms, 432 k-points): 29 s on 4 vCPUs (AMD EPYC)."]}}